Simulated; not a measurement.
{"formula": "Cu5Ge", "space_group": "Cmmm", "property": "relaxed structure and formation energy", "method": {"name": "r²SCAN", "program": "dft", "known_error": "On alloys and other crystals with few anions or none in our tests, it missed measured formation enthalpies by 0.05 eV per atom and volumes by 1.5% on average. Its competing phases and elements may have used one too. Put on one zero, their energies agreed within 0.13 meV per atom in nine of ten, but about one magnetic run in fifty ended in another state."}, "notes": ["A learned potential took the relaxation's first steps, and DFT finished it. No distortion of lower symmetry was looked for, except any that an order of spins or orbitals brings, so the crystal may be unstable against one.", "The hull is built from a list of measured and predicted phases of these elements, in the same method. Most of those were relaxed by a learned potential and then loosely by DFT, which in a few left the potential's cell as it was.", "In our tests the cohesive energies of 22 transition metals missed by 0.4 eV per atom on average, and a compound carries its elements' errors in proportion.", "The states at the Fermi level are averaged over about 0.1 eV.", "A label such as Cu1 counts that element's sites, in the structure's order.", "The formation energy is relative to fcc Cu and diamond Ge."], "structure": {"cell": {"a": 3.673, "b": 10.711, "c": 3.671}, "sites": [["Cu", "2a", 0, 0, 0], ["Cu", "4i", 0, 0.3301, 0], ["Cu", "4j", 0, 0.1663, 0.5], ["Ge", "2c", 0.5, 0, 0.5]], "relaxed_in": "r²SCAN", "before_relaxation": {"source": "a calculated one from the Alexandria database", "space_group": "Cmmm", "cell": {"a": 3.632, "b": 10.991, "c": 3.768}, "sites": [["Cu", "2a", 0, 0, 0], ["Cu", "4i", 0, 0.3303, 0], ["Cu", "4j", 0, 0.1667, 0.5], ["Ge", "2c", 0.5, 0, 0.5]]}}, "values": {"formation_energy_eV_per_atom": 0.018, "energy_above_hull_meV_per_atom": 18, "cohesive_energy_eV_per_atom": 3.87, "band_gap_eV": 0.0, "states_at_fermi_level_per_eV_per_atom": 0.29, "unenhanced_sommerfeld_coefficient_mJ_per_K2_per_mol_of_atoms": 0.68, "density_g_per_cm3": 8.98, "volume_Å3_per_atom": 12.04, "magnetic_order": "none", "dimensions_of_bonding": 3, "is_polar": false, "nearest_neighbours_Å": {"Cu–Cu": 2.51, "Cu–Ge": 2.56}, "neighbours": {"Cu1": "8 Cu (4 at 2.56 and 4 at 2.59 Å) and 4 Ge at 2.60 Å [cuboctahedron]", "Cu2": "10 Cu at 2.51 to 2.60 Å and 2 Ge at 2.58 Å [cuboctahedron]", "Cu3": "10 Cu at 2.54 to 2.60 Å and 2 Ge at 2.56 Å [cuboctahedron]", "Ge": "12 Cu (4 at 2.56, 4 at 2.58 and 4 at 2.60 Å) [cuboctahedron]"}, "shortest_distances_of_other_pairs_Å": {"Ge–Ge": 3.67}, "lowest_mixture_of_other_formulas": [{"formula": "Cu", "share_of_atoms": 0.833}, {"formula": "Ge", "share_of_atoms": 0.167}], "energy_above_that_mixture_meV_per_atom": 18}, "notes_on_the_results": {"notes": ["Another structure of this formula, one from Alexandria in space group C2/m, lies 1 meV per atom below the crystal, which counts as a tie, and has nearly the same volume.", "No lower state came from starting with parallel spins."]}, "run_times": {"relaxation_and_ground_state": ["The learned potential PET-MAD, first guess at the structure, which DFT may not use (6 atoms): 14 s on 4 vCPUs (AMD EPYC).", "r²SCAN single point, 5 runs (6 atoms): from 8 s (480 k-points, light settings) to 19 s (1,200 k-points) on 4 vCPUs (AMD EPYC), summing to 65 s.", "r²SCAN relaxation (6 atoms, 540 k-points, 11 steps): 24 s on 4 vCPUs (AMD EPYC).", "r²SCAN relaxation (6 atoms, 1,200 k-points, 6 steps): 14 s on 16 vCPUs (AMD EPYC).", "r²SCAN single point with band energies (6 atoms, 648 k-points, bands at 485 k-points): 17 s on 16 vCPUs (Intel Xeon).", "Together these used 15 vCPU-minutes."]}}